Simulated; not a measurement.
{"formula": "C20H12Cd3N2O12", "space_group": "P-1", "property": "orbital make-up of the electronic states", "method": {"name": "r²SCAN+rVV10, with Löwdin's projections of the states", "program": "our DFT code", "known_error": "In our tests on 61 crystals, our DFT code and VASP agreed within 0.05 eV on a centre and 1 point on a share nine times in ten, but another choice of orbitals often changes a share by 10 to 60% of itself, and typically moves a centre by 0.1 eV, or by 0.3 for an early metal's d and 0.7 for a metal's p."}, "notes": ["Our DFT code projects the states on free atoms' orbitals, made orthogonal by Löwdin's method, and our own script averages over energy, so counts and shares are approximate.", "A shell's centre is the mean energy of the middle 80% of its filled states, over all its element's atoms, and its marks are the means around their 10% and 90% points. Its count includes its share of the bonds, so a formally empty shell has one too.", "What a shell has below the lowest energy that is counted, as in the 2s bands of N, O and F, is left out, so its count can be short.", "In our tests against measurement (in arXiv:1505.05245 and arXiv:2007.11150), r²SCAN put the d states of Zn and Cd 1.6 to 3.2 eV too high.", "Energies are from the valence-band top, and states are counted down to −12 eV, or −17 for Cd 4d. A shell may have gaps between its marks, so its centre is a mean and needn't be a level. Weight in a distant band can pull a mark far out, and the centre too.", "The shares of the highest filled and the lowest empty state are means over any states that are degenerate with them. Those within 0.3 eV can differ, since a flatter band nearby can outweigh that state.", "The rest of the states lies in shells that aren't named, such as most elements' outer s, or in no orbital, as between the atoms. Most metals' empty p shells aren't projected on, so their neighbours' counts and shares take in part of that weight.", "The remaining notes are on the crystal's structure and ground state.", "The gap in r²SCAN+rVV10 is typically 20 to 30% too narrow, by our tests."], "structure": {"cell": {"a": 8.072, "b": 8.022, "c": 8.332, "alpha": 73.99, "beta": 81.93, "gamma": 65.85}, "sites": [["N", "2i", 0.3452, 0.2535, 0.3224], ["H", "2i", 0.1244, 0.5721, 0.1069], ["H", "2i", 0.1391, 0.1453, 0.5576], ["H", "2i", 0.3709, 0.4556, 0.6494], ["H", "2i", 0.3964, 0.1891, 0.4384], ["H", "2i", 0.4024, 0.423, 0.0972], ["H", "2i", 0.4954, 0.4274, 0.2747], ["Cd", "1a", 0, 0, 0], ["Cd", "2i", 0.3868, 0.9907, 0.2075], ["C", "2i", 0.057, 0.5055, 0.2101], ["C", "2i", 0.0629, 0.2663, 0.462], ["C", "2i", 0.1252, 0.6666, 0.5329], ["C", "2i", 0.1327, 0.4258, 0.7814], ["C", "2i", 0.1547, 0.3494, 0.3316], ["C", "2i", 0.2163, 0.7727, 0.4038], ["C", "2i", 0.2243, 0.5114, 0.6547], ["C", "2i", 0.2377, 0.267, 0.9149], ["C", "2i", 0.3578, 0.819, 0.8198], ["C", "2i", 0.4647, 0.3378, 0.2161], ["O", "2i", 0.1443, 0.8654, 0.2648], ["O", "2i", 0.1566, 0.1795, 0.0253], ["O", "2i", 0.239, 0.7713, 0.9118], ["O", "2i", 0.3409, 0.9872, 0.7581], ["O", "2i", 0.3633, 0.7737, 0.441], ["O", "2i", 0.406, 0.2256, 0.9249]], "relaxed_in": "r²SCAN+rVV10", "starting_structure": "a measured one from the Crystallography Open Database"}, "values": {"filled_shells": {"N 2p": {"electrons_per_atom": 3.7, "centre_eV": -5.48, "lower_mark_eV": -9.4, "upper_mark_eV": -0.4}, "H 1s": {"electrons_per_atom": 0.6, "centre_eV": -5.89, "lower_mark_eV": -9.6, "upper_mark_eV": -3.3}, "Cd 4d": {"electrons_per_atom": 10.0, "centre_eV": -6.95, "lower_mark_eV": -8.0, "upper_mark_eV": -5.3}, "C 2p": {"electrons_per_atom": 2.5, "centre_eV": -5.31, "lower_mark_eV": -9.6, "upper_mark_eV": -1.3}, "O 2p": {"electrons_per_atom": 4.8, "centre_eV": -3.68, "lower_mark_eV": -7.9, "upper_mark_eV": -1.2}}, "shares_within_0.3_eV_of_the_valence_band_top_percent": {"C 2p": 57, "N 2p": 27, "O 2p": 9, "H 1s": 2, "Cd 4d": 1, "the rest": 4}, "shares_within_0.3_eV_of_the_conduction_band_bottom_percent": {"C 2p": 74, "O 2p": 16, "the rest": 10}, "shares_of_the_highest_filled_state_percent": {"C 2p": 61, "N 2p": 23, "O 2p": 9, "H 1s": 2, "Cd 4d": 1, "the rest": 4}, "shares_of_the_lowest_empty_state_percent": {"C 2p": 77, "O 2p": 14, "the rest": 8}}, "ground_state": {"method": "r²SCAN+rVV10", "program": "our DFT code", "energy_above_hull_meV_per_atom": 169, "magnetic_order": "none"}, "run_times": {"this_property": ["Our DFT code, r²SCAN+rVV10 single point with density of states (49 atoms, 48 k-points, 448-point k-mesh for the density of states): 2.5 min on 16 vCPUs (AMD EPYC)."]}}